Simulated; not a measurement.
{"formula": "KCaLaH6", "space_group": "P-6", "property": "effective masses", "method": {"name": "r²SCAN without spin–orbit coupling or phonons, as the bare bands' conductivity masses, averaged over each edge's carriers at 300 K", "program": "The DFT code and BoltzTraP2 26.3.1", "known_error": "In our tests against HSE06 with spin–orbit coupling, r²SCAN's mean masses were 8% off for the electrons of 12 semiconductors and 13% off for the holes of nine, which were mostly too light."}, "notes": ["A carrier's mass is the harmonic mean over directions.", "The distance to the next band is the least at one k-point, among the states within 0.1 eV of the edge.", "Coordinates of k are in the reciprocal axes of the conventional cell.", "The remaining notes are on the crystal's structure and ground state.", "The gap in r²SCAN is typically 20 to 30% too narrow, by our tests."], "values": {"electron_mass_mₑ": 1.4, "electron_masses_by_direction_mₑ": {"in the ab plane": 1.9, "along c": 0.94}, "electron_density_of_states_mass_mₑ": 4.3, "effective_density_of_conduction_states_at_300_K_per_cm3": 2.2e+20, "conduction_bottom_at": "near k = (0.31, 0.33, 0.29)", "distance_to_the_next_conduction_band_eV": 0.2, "hole_mass_mₑ": 1.7, "hole_masses_by_direction_mₑ": {"in the ab plane": 5.5, "along c": 0.72}, "hole_density_of_states_mass_mₑ": 3.6, "effective_density_of_valence_states_at_300_K_per_cm3": 1.7e+20, "valence_top_at": "K", "distance_to_the_next_valence_band_eV": 0.18}, "structure": {"cell": {"a": 6.198, "c": 3.762}, "sites": [["K", "1a", 0, 0, 0], ["Ca", "1c", "1/3", "2/3", 0], ["La", "1f", "2/3", "1/3", 0.5], ["H", "3j", 0.4477, 0.0817, 0], ["H", "3k", 0.0849, 0.7046, 0.5]], "relaxed_in": "r²SCAN", "starting_structure": "a calculated one, made by putting other elements into a structure from the Materials Project or the Crystallography Open Database and relaxing it with the learned potential PET-OMat"}, "ground_state": {"method": "r²SCAN", "program": "dft", "energy_above_hull_meV_per_atom": 17, "magnetic_order": "none"}, "run_times": {"this_property": ["r²SCAN single point with band energies, 2 runs (9 atoms, 96 k-points): 6 s (bands at 1 k-point) and 10 s (bands at 54 k-points) on 4 vCPUs (Intel Xeon).", "r²SCAN single point with band energies, 4 runs (9 atoms, 96 k-points): from 6 s (bands at 262 k-points) to 9 s (bands at 320 k-points) on 16 vCPUs (Intel Xeon), summing to 30 s.", "BoltzTraP2, band interpolation and Boltzmann transport (9 atoms, 4 bands, 549 irreducible k-points): 8 s on 4 vCPUs (AMD EPYC).", "Together these used 9.6 vCPU-minutes."]}}